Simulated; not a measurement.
{"formula": "Ba2Zn3Al2", "space_group": "C2/m", "property": "plasma frequency and Fermi velocity", "method": {"name": "r²SCAN", "program": "The DFT code and BoltzTraP2 26.3.1", "known_error": "In our tests on 28 metals, its plasma frequencies missed the measured ones by 13% in the median and were mostly too high, most of all in the magnets Fe and FeSn, at 1.7 and 2.6 times the measured."}, "notes": ["BoltzTraP2 interpolated the bands from 2528 irreducible k-points. The sums over the Fermi surface are at 300 K, without spin–orbit coupling. The plasma frequency is Drude's, unscreened. All electrons are taken to have one mean free path λ, which isn't calculated. Correlations that make electrons heavier are left out."], "values": {"plasma_frequency_eV": 3.82, "rms_fermi_velocity_1e5_m_per_s": 4.95, "resistivity_times_mean_free_path_1e-16_ohm_m2": 18.4, "lowest_plasma_frequency_eV": 3.2, "highest_plasma_frequency_eV": 4.26, "resistivity_times_mean_free_path_along_best_axis_1e-16_ohm_m2": 15.6, "resistivity_times_mean_free_path_along_worst_axis_1e-16_ohm_m2": 23.0}, "structure": {"cell": {"a": 12.144, "b": 4.523, "c": 7.128, "beta": 116.49}, "sites": [["Ba", "4i", 0.3554, 0, 0.1978], ["Zn", "2a", 0, 0, 0], ["Zn", "4i", 0.0849, 0, 0.405], ["Al", "4i", 0.3219, 0, 0.6586]], "relaxed_in": "r²SCAN", "starting_structure": "a calculated one from the Alexandria database"}, "ground_state": {"method": "r²SCAN", "program": "dft", "energy_above_hull_meV_per_atom": 116, "magnetic_order": "none"}, "notes_on_the_results": {"notes": ["The plasma frequency is 4.26 eV along b, 3.93 at 14° from the normal to the bc plane and 3.20 at 14° from c, with a root mean square of 3.82. On their own k-mesh, these sums have 0.57 states per eV and atom at the Fermi level.", "The resistivity times λ is 15.6 × 10⁻¹⁶ Ω m² along b, 18.2 at 3° from the normal to the bc plane and 23.0 at 3° from c, with a harmonic mean of 18.4."]}, "run_times": {"this_property": ["r²SCAN single point with band energies, 7 runs (7 atoms, 288 k-points): from 9 s (bands at 119 k-points) to 35 s (bands at 2,528 k-points) on 16 vCPUs, summing to 2.0 min.", "BoltzTraP2, band interpolation and Boltzmann transport, 4 runs (7 atoms, 4 bands): from 5 s (328 irreducible k-points) to 35 s (2,528 irreducible k-points) on 4 vCPUs (AMD EPYC), summing to 52 s.", "Together these used 35 vCPU-minutes."]}}